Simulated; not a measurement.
{"formula": "YInO3", "space_group": "Pnma", "property": "band gap", "method": {"name": "HSE06, without phonons or spin–orbit coupling, but for the values that name the coupling", "program": "dft"}, "caution": "The crystal's structure or ground state is in some doubt; see the notes after the results.", "structure": {"cell": {"a": 5.809, "b": 8.117, "c": 5.483}, "sites": [["Y", "4c", 0.065, 0.25, 0.4771], ["In", "4a", 0, 0, 0], ["O", "4c", 0.4309, 0.25, 0.6429], ["O", "8d", 0.1913, 0.5744, 0.6872]], "relaxed_in": "r²SCAN", "starting_structure": "a calculated one from the Materials Cloud three-dimensional crystals database, as copied in the data set Massive Atomic Diversity"}, "values": {"band_gap_eV": 4.28, "gap_type": "direct", "valence_top_at": "Γ", "conduction_bottom_at": "Γ", "least_direct_gap_eV": 4.28, "band_gap_with_spin_orbit_eV": 4.28}, "measured": ["Measured on YInO3 (P63cm): band gap 3.8 eV (powder, diffuse reflectance edge)."], "ground_state": {"method": "r²SCAN", "program": "dft", "energy_above_hull_meV_per_atom": 44, "band_gap_eV": 3.43, "magnetic_order": "none"}, "notes_on_the_results": {"notes": ["Spin–orbit coupling doesn't change the gap in r²SCAN on this structure, and so is taken not to change HSE06's.", "The remaining notes are on the crystal's structure and ground state.", "Another structure of this formula, a measured one (COD 4031663) in space group P6_3cm, lies 40 meV per atom below the crystal."], "on_the_method": {"known_error": "In our tests on crystals other than halides to which it gave 4 to 6 eV, HSE06 missed 14 measured band gaps by 0.4 eV on average, nearly always too narrow, and 28 edges of absorption by as much, either way."}}, "run_times": {"this_property": ["HSE06 single point with band energies (20 atoms, 24 k-points, bands at 1 k-point): 42 s on 16 vCPUs (AMD EPYC).", "r²SCAN+SOC single point with band energies (20 atoms, 36 k-points, with a search for the band edges): 3.3 min on 16 vCPUs (AMD EPYC).", "Together these used 65 vCPU-minutes.", "Of these, the runs added for a study of the band edges with spin–orbit coupling used 53 vCPU-minutes."]}}